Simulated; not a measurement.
{"formula": "Pd14CuSn", "space_group": "Amm2", "property": "relaxed structure and formation energy", "method": {"name": "r²SCAN", "program": "dft", "known_error": "On alloys and other crystals with few anions or none in our tests, it missed measured formation enthalpies by 0.05 eV per atom and volumes by 1.5% on average. Its competing phases and elements may have used any of our builds. Put on one zero, their energies agreed within 0.13 meV per atom in nine of ten, but about one magnetic run in fifty ended in another state."}, "notes": ["A learned potential took the relaxation's first steps, and DFT finished it. No distortion of lower symmetry was looked for, except any that an order of spins or orbitals brings, so the crystal may be unstable against one.", "The values with spin–orbit coupling rest on a further run, with no atom moved and the spins started along c. All the others leave it out.", "The hull is built from a list of measured and predicted phases of these elements, in the same method. Most of those were relaxed by a learned potential and then loosely by DFT, which in a few left the potential's cell as it was.", "In our tests the cohesive energies of 22 transition metals missed by 0.4 eV per atom on average, and a compound carries its elements' errors in proportion.", "The states at the Fermi level are averaged over about 0.1 eV.", "A label such as Pd1 counts that element's sites, in the structure's order.", "The formation energy is relative to fcc Pd (ferromagnetic in r²SCAN, unlike the real metal; the moments lower that metal by about 10 meV per Pd atom), fcc Cu and grey Sn.", "Our list of phases has no other structure of this formula, so none was compared.", "r²SCAN puts grey tin, the reference for Sn, about 0.1 eV per atom too far below white tin, the metal (against the real difference in Mehl et al., arXiv:2010.07168). So a metal's formation energy can be about 0.1 eV too high for each Sn atom, as our fit to measured intermetallics also finds, with a wide scatter. That changes its energy above the hull only where elemental Sn is a competing phase."], "caution": "Some of these results are doubtful; see the notes after them.", "structure": {"cell": {"a": 9.058, "b": 5.582, "c": 9.516}, "sites": [["Pd", "2a", 0, 0, 0.0005], ["Pd", "2a", 0, 0, 0.5], ["Pd", "4c", 0.2481, 0, 0.6698], ["Pd", "4c", 0.251, 0, 0.171], ["Pd", "4d", 0, 0.249, 0.2509], ["Pd", "4e", 0.5, 0.2501, 0.5942], ["Pd", "8f", 0.2552, 0.2477, 0.4192], ["Cu", "2b", 0.5, 0, 0.3411], ["Sn", "2b", 0.5, 0, 0.8419]], "relaxed_in": "r²SCAN", "before_relaxation": {"source": "a calculated one from the Alexandria database", "space_group": "Amm2", "cell": {"a": 9.171, "b": 5.643, "c": 9.616}, "sites": [["Pd", "2a", 0, 0, 0], ["Pd", "2a", 0, 0, 0.4994], ["Pd", "4c", 0.2481, 0, 0.6701], ["Pd", "4c", 0.2512, 0, 0.1714], ["Pd", "4d", 0, 0.2491, 0.2502], ["Pd", "4e", 0.5, 0.2499, 0.5946], ["Pd", "8f", 0.2546, 0.2481, 0.4197], ["Cu", "2b", 0.5, 0, 0.3423], ["Sn", "2b", 0.5, 0, 0.8427]]}}, "values": {"formation_energy_eV_per_atom": -0.12, "energy_above_hull_meV_per_atom": 32, "cohesive_energy_eV_per_atom": 4.15, "band_gap_eV": 0.0, "states_at_fermi_level_per_eV_per_atom": 1.15, "unenhanced_sommerfeld_coefficient_mJ_per_K2_per_mol_of_atoms": 2.7, "density_g_per_cm3": 11.54, "volume_Å3_per_atom": 15.04, "magnetic_order": "ferromagnetic", "kind_of_order_is_decided_in_this_method": false, "net_moment_μB_per_formula_unit": 2.81, "formation_energy_with_spin_orbit_eV_per_atom": -0.12, "band_gap_with_spin_orbit_eV": 0.0, "states_at_fermi_level_with_spin_orbit_per_eV_per_atom": 1.21, "dimensions_of_bonding": 3, "is_polar": true, "nearest_neighbours_Å": {"Pd–Cu": 2.72, "Pd–Sn": 2.73, "Pd–Pd": 2.74}, "neighbours": {"Pd1, Pd2 and Pd5": "12 Pd at 2.75 to 2.81 Å [anticuboctahedron]", "Pd3": "11 Pd (6 at 2.76, 3 at 2.77 and 2 at 2.79 Å) and 1 Sn at 2.81 Å [cuboctahedron]", "Pd4": "11 Pd at 2.74 to 2.79 Å and 1 Cu at 2.78 Å [cuboctahedron]", "Pd6": "2 Cu at 2.73 and 2.78 Å, 2 Sn at 2.74 and 2.78 Å and 8 Pd (2 at 2.75, 4 at 2.77 and 2 at 2.79 Å) [anticuboctahedron]", "Pd7": "1 Cu at 2.72 Å, 1 Sn at 2.73 Å and 10 Pd at 2.74 to 2.82 Å [cuboctahedron]", "Cu": "10 Pd (4 at 2.72, 2 at 2.73 and 4 at 2.78 Å) and 2 Sn at 2.79 Å [anticuboctahedron]", "Sn": "10 Pd at 2.73 to 2.81 Å and 2 Cu at 2.79 Å [anticuboctahedron]"}, "lowest_mixture_of_other_formulas": [{"formula": "Pd13Sn2", "space_group": "P-1", "share_of_atoms": 0.469, "formation_energy_eV_per_atom": -0.291, "structure_is_from": "OQMD"}, {"formula": "Pd", "share_of_atoms": 0.406}, {"formula": "PdCu", "space_group": "Pm-3m", "share_of_atoms": 0.125, "formation_energy_eV_per_atom": -0.124, "structure_is_from": "the Materials Project"}], "energy_above_that_mixture_meV_per_atom": 32}, "notes_on_the_results": {"notes": ["The relaxed crystal is itself among the listed phases, one from Alexandria.", "The magnetic order is undecided, since the lowest states are too close to rank with confidence. DFT often gives a metal weak moments that the real one lacks, so this one's may not be real."]}, "run_times": {"relaxation_and_ground_state": ["The learned potential PET-MAD, first guess at the structure, which DFT may not use (16 atoms): 22 s on 4 vCPUs (AMD EPYC).", "r²SCAN single point, 2 runs (16 atoms): 27 s (144 k-points, light settings) and 40 s (48 k-points, spin-polarised) on 4 vCPUs (Intel Xeon).", "r²SCAN single point, 38 runs (spin-polarised): from 17 s (16 atoms, 144 k-points, light settings) to 3.2 min (32 atoms, 480 k-points) on 16 vCPUs, summing to 26 min.", "r²SCAN relaxation (16 atoms, 180 k-points, spin-polarised, 4 steps): 33 s on 16 vCPUs (Intel Xeon).", "r²SCAN single point, 15 runs (spin-polarised, light settings): from 84 s to 4.9 min (both of those: 16 atoms, 144 k-points) on 16 vCPUs, summing to 41 min.", "r²SCAN single point with band energies (16 atoms, 960 k-points, bands at 188 k-points, spin-polarised): 3.7 min on 16 vCPUs (Intel Xeon).", "r²SCAN single point with density of states (16 atoms, 108 k-points, 864-point k-mesh for the density of states, spin-polarised): 42 s on 16 vCPUs (AMD EPYC).", "r²SCAN+SOC single point with density of states (16 atoms, 108 k-points, 864-point k-mesh for the density of states): 2.5 min on 16 vCPUs (Intel Xeon).", "Together these used 20 vCPU-hours."]}}